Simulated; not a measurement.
{"formula": "Y4Bi3P", "space_group": "Cmmm", "property": "plasma frequency and Fermi velocity", "method": {"name": "r²SCAN+rVV10", "program": "The DFT code and BoltzTraP2 26.3.1", "known_error": "In our tests on 28 metals, its plasma frequencies missed the measured ones by 13% in the median and were mostly too high, most of all in the magnets Fe and FeSn, at 1.7 and 2.6 times the measured."}, "notes": ["BoltzTraP2 interpolated the bands from 7456 irreducible k-points. The sums over the Fermi surface are at 300 K, without spin–orbit coupling. The plasma frequency is Drude's, unscreened. All electrons are taken to have one mean free path λ, which isn't calculated. Correlations that make electrons heavier are left out."], "structure": {"cell": {"a": 8.726, "b": 12.28, "c": 4.317}, "sites": [["Y", "4g", 0.231, 0, 0], ["Y", "4j", 0, 0.2394, 0.5], ["Bi", "2c", 0.5, 0, 0.5], ["Bi", "4e", 0.25, 0.25, 0], ["P", "2d", 0, 0, 0.5]], "relaxed_in": "r²SCAN+rVV10", "starting_structure": "a calculated one from the Alexandria database"}, "values": {"plasma_frequency_eV": 2.03, "rms_fermi_velocity_1e5_m_per_s": 5.97, "resistivity_times_mean_free_path_1e-16_ohm_m2": 73.6, "lowest_plasma_frequency_eV": 1.9, "highest_plasma_frequency_eV": 2.22, "resistivity_times_mean_free_path_along_best_axis_1e-16_ohm_m2": 62.8, "resistivity_times_mean_free_path_along_worst_axis_1e-16_ohm_m2": 82.5}, "ground_state": {"method": "r²SCAN+rVV10", "program": "dft", "energy_above_hull_meV_per_atom": 61, "magnetic_order": "none"}, "notes_on_the_results": {"notes": ["The plasma frequency is 2.22 eV along b, 1.96 along c and 1.90 along a, with a root mean square of 2.03. On their own k-mesh, these sums have 0.13 states per eV and atom at the Fermi level.", "The resistivity times λ is 62.8 × 10⁻¹⁶ Ω m² along b, 78.6 along c and 82.5 along a, with a harmonic mean of 73.6."]}, "run_times": {"this_property": ["r²SCAN+rVV10 single point with band energies, 14 runs (8 atoms, 224 k-points): from 7 s (bands at 320 k-points) to 42 s (bands at 2,485 k-points) on 16 vCPUs (AMD EPYC), summing to 4.7 min.", "BoltzTraP2, band interpolation and Boltzmann transport, 5 runs (8 atoms, 5 bands): from 4 s (65 irreducible k-points) to 60 s (2,662 irreducible k-points) on 4 vCPUs (AMD EPYC), summing to 85 s.", "BoltzTraP2, band interpolation and Boltzmann transport (8 atoms, 5 bands, 7,456 irreducible k-points): 3.8 min on 32 vCPUs (AMD EPYC).", "Together these used 3.3 vCPU-hours."]}}